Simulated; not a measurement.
{"formula": "CaLaPd4Si4", "space_group": "P4/mmm", "property": "electric field gradients and quadrupole couplings", "method": {"name": "r²SCAN", "program": "our DFT code", "known_error": "In our tests on 74 crystals, 83 quadrupole couplings of various elements lay typically 10% from the measured ones, and within 25% four times in five, though small ones can be far off."}, "notes": ["The gradients are for atoms at rest. Vzz is the tensor's principal value of largest size. A coupling is the size of eQVzz/h, for the isotope's tabulated quadrupole moment Q (Stone, IAEA, INDC(NDS)-0833, 2021). A site's number counts its element's sites in the structure's order.", "The gradient at Pd is what is left of large parts that cancel. In our repeats of gradients over 0.3 × 10²¹ V/m² that passed our other checks, our DFT code's and VASP's sizes differed by over a quarter at 3 of 36 sites of Pd and 12 of 55 of Pt."], "caution": "Some of these results are doubtful; see the notes after them.", "values": {"sites": {"Ca": {"Vzz_1e21_V_per_m2": -0.74, "asymmetry": 0.0, "isotope": "43Ca", "quadrupole_coupling_size_MHz": 0.73, "highest_NQR_line_MHz": 0.156}, "La": {"Vzz_1e21_V_per_m2": 0.91, "asymmetry": 0.0, "Vzz_axis": "along c", "isotope": "139La", "quadrupole_coupling_size_MHz": 4.54, "highest_NQR_line_MHz": 0.974}, "Pd": {"Vzz_1e21_V_per_m2": 1.62, "asymmetry": 0.43, "isotope": "105Pd", "quadrupole_coupling_size_MHz": 25.9, "highest_NQR_line_MHz": 7.52}, "Si1": {"Vzz_1e21_V_per_m2": 2.32, "asymmetry": 0.0}, "Si2": {"Vzz_1e21_V_per_m2": 0.11, "asymmetry": 0.0}}}, "structure": {"cell": {"a": 4.254, "c": 9.871}, "sites": [["Ca", "1a", 0, 0, 0], ["La", "1d", 0.5, 0.5, 0.5], ["Pd", "4i", 0, 0.5, 0.2447], ["Si", "2g", 0, 0, 0.3768], ["Si", "2h", 0.5, 0.5, 0.1214]], "relaxed_in": "r²SCAN", "starting_structure": "a calculated one, made by putting other elements into a structure from the Materials Project or the Crystallography Open Database and relaxing it with the learned potential PET-OMat"}, "ground_state": {"method": "r²SCAN", "program": "our DFT code", "energy_above_hull_meV_per_atom": 3, "magnetic_order": "none"}, "notes_on_the_results": {"notes": ["At Ca, Pd, Si1 and Si2, a coarser mesh of k-points may change the gradient by up to a quarter, or by 0.04 × 10²¹ V/m² where it is small."]}, "run_times": {"this_property": ["Our DFT code, r²SCAN single point with electric field gradients (10 atoms, 2,250 k-points): 15 s on 16 vCPUs (AMD EPYC).", "Our DFT code, r²SCAN single point with electric field gradients (10 atoms, 1,024 k-points): 25 s on 4 vCPUs (AMD EPYC).", "Together these used 5.7 vCPU-minutes."]}}